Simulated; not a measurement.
{"material": "amorphous SiO₂/largely crystalline HfO₂ with an oxide layer of 75% Gd and 25% Th", "family": "dipole layers between amorphous silica and largely crystalline hafnia", "design": {"dopant": "Gd", "codopant": "Th", "share": 25}, "added_cations_1e14_per_cm2": {"Gd": 5.44, "Th": 1.81}, "method": "Learned potentials made this structure. NEP89 quenched the two films, and PET-MAD relaxed them, and then, with every mass set to 25 u, melted the middle of the stack at 5000 K, held it at 3200 K for 4.5 ps, cooled it to 1400 K in 9 ps and then to 100 K, and relaxed it. r²SCAN in VASP at 420 eV (PAW, Γ point, dipole correction) then relaxed it for up to 12 steps, towards 0.12 eV/Å. Atoms tagged 0 stayed where the potentials put them, and those tagged 2 moved as one body. A threshold shift is the vacuum step of a blank, which is the same stack with a layer of HfO₂, less this stack's. The learned potential is poor for open 4f shells, so it melted Y in place of Gd, and only the DFT relaxation tells the two apart. There Gd is trivalent, with its 4f electrons held in the core, so their levels are left out of the gap. Our DFT code has no PAW file of Eu, Gd or Yb with 4f in the core, so VASP calculated these cells. The undoped ones are our DFT code's.", "check_against_measurements": "This method missed its check: for six elements, differences between mean shifts were 0.32 V off, where 0.25 was allowed and predicting no change gives 0.44. That supports a large change's direction, and not its size. The other quantities are unchecked. Measured with Gd alone, in other stacks: about −0.35 V from a cap of unknown dose, though +0.11 V without the gate's silicon overlayer (Caraveo-Frescas et al., Applied Physics Letters, 2012). No measured shift was compared for Th.", "limits": "There is no silicon channel, gate metal or fixed charge, and the layer was put at the interface by hand. The potentials have no explicit long-range electrostatics. PET-MAD's energies favour large dipoles more than r²SCAN's do, so it probably exaggerates differences between layers. The slab's free faces can set its gap. The melt's height is fixed by an assumed volume for each oxide, which the added thickness mostly repeats.", "note": "This is one small glass. Its step scatters from glass to glass by 0.6 to 1.2 V, depending on the layer, so only the mean of many is a prediction. A state's shares are of its weight inside VASP's PAW spheres, and another division would give other shares.", "zero_of_the_shifts": "The blank only adds HfO₂ to HfO₂, which should shift nothing, yet its vacuum step lies 0.26 ± 0.05 V from that of the stack with no layer, for an unknown cause. So the zero of these shifts is unsure by about that much, and those from the blank were mostly more negative than the measured ones.", "threshold_shift_of_all_cells_V": {"mean": -0.355, "standard_error": 0.073, "cells": 128, "mean_from_the_stack_with_no_layer": -0.09}, "r2SCAN": {"vacuum_step_hafnia_less_silica_eV": -1.369, "slab_gap_eV": 3.97, "highest_filled_state_shares": {"O": 0.9, "Si": 0.0, "Hf": 0.03, "Gd": 0.06, "Th": 0.01}, "lowest_empty_state_shares": {"O": 0.14, "Si": 0.0, "Hf": 0.85, "Gd": 0.01, "Th": 0.0}, "threshold_shift_V": -0.059, "largest_force_left_eV_per_angstrom": 0.157, "dopants": {"Gd": {"effective_coordination_number": 5.26, "oxygen_bond_angstrom": 2.289, "share_of_its_oxygens_on_Si": 0.37, "share_of_its_oxygens_on_Hf": 0.7}, "Th": {"effective_coordination_number": 5.21, "oxygen_bond_angstrom": 2.338, "share_of_its_oxygens_on_Si": 0.42, "share_of_its_oxygens_on_Hf": 0.58}}, "Si_O_Si_bridges": 41, "oxygens_on_one_Si": 14, "O_O_bonds": 0}, "structure_from_the_learned_potentials": {"cell_angstrom": [10.5, 10.5, 29.0], "elements": "O Si Si Si O O O Si O O O Si Si O Si O Si Si Si O Si O O Si O O O Si Si O O O O O Si O O Si O O Si O O O O Si O O Si O O O O Si O Si O O O Si Si O O Si O O O O O O O O O O O O O O O Hf O O O Hf O O O Hf O O Hf O Hf O O O O Hf O O O Hf O O Hf O O Hf Hf Hf O O O Hf O Hf O O O O O Hf Hf Hf Hf O O O Hf Hf O O Hf O O O Hf Hf Hf O Hf O O O O O O O Gd Th O Gd Gd Gd Th O O O O O Gd Gd O O O", "tags": "001111000001101110010001101001100011101001111100110101001111100011011110122121111112121212212111211222211221211221212212121221111222122211212221111111111111111111111", "positions_angstrom": [[3.377, 3.662, 5.693], [4.443, 4.417, 6.677], [7.112, 6.534, 8.908], [9.744, 10.189, 17.826], [8.941, 7.125, 15.666], [7.638, 7.365, 12.324], [4.053, 10.207, 8.142], [3.452, 9.07, 7.139], [10.32, 10.194, 5.506], [0.429, 7.787, 6.79], [9.6, 4.135, 7.004], [3.765, 8.429, 11.569], [4.778, 0.208, 9.498], [0.727, 4.237, 5.049], [8.309, 1.719, 16.091], [4.265, 1.742, 9.761], [0.773, 7.82, 11.068], [1.226, 7.245, 8.138], [0.24, 4.218, 8.123], [1.855, 4.307, 13.126], [5.361, 7.169, 6.621], [0.87, 9.965, 7.961], [9.397, 2.346, 5.016], [8.323, 8.246, 11.205], [0.724, 1.083, 9.923], [4.699, 8.564, 6.235], [8.282, 1.851, 10.478], [9.644, 3.925, 5.418], [10.428, 0.563, 8.636], [2.133, 8.618, 11.441], [9.026, 10.363, 9.055], [4.219, 6.012, 6.554], [7.773, 5.666, 7.649], [6.551, 6.678, 5.629], [1.365, 2.067, 11.037], [8.307, 4.186, 11.605], [10.002, 3.721, 9.487], [0.819, 9.331, 6.461], [4.032, 8.586, 13.157], [2.749, 7.837, 7.976], [1.814, 3.294, 5.896], [8.137, 7.504, 9.715], [2.28, 1.487, 12.217], [4.242, 6.957, 11.03], [2.4, 1.595, 17.512], [0.961, 5.674, 13.109], [6.019, 4.172, 6.284], [0.948, 5.666, 8.234], [7.824, 0.363, 10.014], [6.377, 0.375, 9.282], [9.992, 1.498, 7.383], [9.907, 8.488, 11.59], [1.41, 1.772, 5.485], [3.716, 3.259, 9.602], [2.364, 9.515, 6.01], [7.235, 5.285, 6.139], [0.866, 6.297, 11.627], [2.174, 3.185, 10.142], [0.612, 7.81, 9.487], [9.187, 3.166, 10.812], [5.157, 5.604, 11.146], [4.112, 3.984, 8.202], [5.928, 7.349, 8.149], [10.37, 1.303, 5.802], [6.345, 5.644, 10.043], [10.493, 2.684, 11.802], [1.483, 3.366, 7.494], [7.695, 9.754, 11.181], [4.421, 9.661, 10.699], [8.514, 2.957, 17.119], [4.344, 4.196, 10.794], [8.346, 4.826, 5.023], [4.009, 3.813, 15.47], [3.439, 5.339, 22.167], [10.438, 0.088, 22.164], [5.214, 8.92, 20.289], [6.937, 7.866, 21.976], [3.623, 3.681, 18.327], [10.032, 5.027, 13.594], [3.211, 8.778, 20.081], [6.318, 3.565, 18.925], [2.418, 5.723, 16.706], [4.687, 1.355, 13.582], [10.439, 3.865, 23.552], [3.553, 10.496, 19.011], [8.687, 2.572, 23.924], [8.71, 1.323, 20.422], [1.688, 1.202, 22.446], [6.792, 8.161, 17.966], [5.187, 7.824, 23.932], [3.439, 3.864, 23.549], [0.334, 4.076, 15.975], [5.19, 1.201, 22.446], [1.92, 2.249, 14.854], [5.12, 5.955, 17.039], [7.765, 5.518, 17.862], [3.437, 2.613, 21.963], [7.042, 8.824, 19.768], [5.081, 1.536, 20.384], [1.692, 5.012, 23.983], [3.438, 0.086, 22.161], [8.688, 6.457, 22.464], [1.687, 2.571, 23.917], [6.788, 0.18, 18.805], [0.241, 3.112, 14.168], [8.688, 10.268, 23.98], [10.439, 5.341, 22.171], [7.182, 5.268, 19.742], [10.437, 9.121, 23.559], [2.271, 3.479, 16.656], [5.396, 6.074, 20.19], [5.188, 2.57, 23.918], [10.431, 2.617, 21.965], [9.693, 4.589, 17.724], [5.189, 5.01, 23.982], [0.056, 7.692, 19.788], [10.429, 7.868, 21.978], [8.686, 7.825, 23.938], [9.168, 9.157, 18.968], [6.937, 2.614, 21.964], [3.26, 8.094, 18.188], [8.688, 1.204, 22.449], [6.912, 1.906, 19.781], [5.19, 6.453, 22.46], [6.94, 3.864, 23.552], [8.947, 3.983, 19.662], [0.471, 9.434, 17.034], [1.265, 9.259, 19.776], [2.552, 9.966, 17.31], [3.438, 9.12, 23.556], [6.94, 5.34, 22.168], [1.689, 10.267, 23.977], [10.364, 2.413, 19.818], [5.187, 10.266, 23.978], [1.686, 7.825, 23.93], [8.69, 5.012, 23.984], [7.137, 6.842, 16.389], [3.314, 1.952, 19.394], [6.938, 9.119, 23.558], [1.869, 6.743, 20.285], [1.688, 6.454, 22.46], [6.939, 0.086, 22.164], [3.436, 7.864, 21.975], [8.51, 6.822, 20.309], [0.819, 3.687, 18.51], [9.203, 1.99, 14.756], [10.454, 6.489, 18.123], [10.282, 1.078, 18.372], [6.135, 10.053, 16.701], [3.886, 6.911, 15.256], [1.597, 6.695, 14.165], [0.558, 7.308, 16.104], [3.228, 10.439, 14.053], [5.94, 3.837, 16.673], [3.876, 3.2, 13.265], [6.685, 1.658, 15.946], [5.484, 5.256, 12.7], [6.892, 5.145, 15.217], [2.474, 8.639, 15.635], [5.811, 8.121, 15.489], [7.79, 5.49, 13.221], [3.578, 5.876, 18.676], [4.093, 10.496, 16.133], [1.651, 1.624, 20.378], [8.607, 0.155, 16.671]]}, "structure_after_r2SCAN": {"cell_angstrom": [10.5, 10.5, 29.0], "elements": "O Si Si Si O O O Si O O O Si Si O Si O Si Si Si O Si O O Si O O O Si Si O O O O O Si O O Si O O Si O O O O Si O O Si O O O O Si O Si O O O Si Si O O Si O O O O O O O O O O O O O O O Hf O O O Hf O O O Hf O O Hf O Hf O O O O Hf O O O Hf O O Hf O O Hf Hf Hf O O O Hf O Hf O O O O O Hf Hf Hf Hf O O O Hf Hf O O Hf O O O Hf Hf Hf O Hf O O O O O O O Gd Th O Gd Gd Gd Th O O O O O Gd Gd O O O", "tags": "001111000001101110010001101001100011101001111100110101001111100011011110122121111112121212212111211222211221211221212212121221111222122211212221111111111111111111111", "positions_angstrom": [[3.377, 3.662, 5.693], [4.443, 4.417, 6.677], [7.148, 6.571, 8.89], [10.115, 10.517, 17.557], [9.199, 7.233, 15.361], [7.567, 7.456, 12.238], [4.053, 10.207, 8.142], [3.452, 9.07, 7.139], [10.32, 10.194, 5.506], [0.429, 7.787, 6.79], [9.6, 4.135, 7.004], [3.835, 8.429, 11.486], [4.814, 0.233, 9.465], [0.727, 4.237, 5.049], [8.515, 1.96, 15.978], [4.305, 1.758, 9.747], [0.83, 7.875, 11.014], [1.226, 7.245, 8.138], [0.24, 4.218, 8.123], [2.067, 4.342, 12.914], [5.361, 7.169, 6.621], [0.87, 9.965, 7.961], [9.397, 2.346, 5.016], [8.34, 8.314, 11.163], [0.738, 1.097, 9.914], [4.699, 8.564, 6.235], [8.31, 1.905, 10.462], [9.644, 3.925, 5.418], [10.428, 0.563, 8.636], [2.197, 8.669, 11.398], [9.032, 10.377, 9.055], [4.219, 6.012, 6.554], [7.773, 5.666, 7.649], [6.551, 6.678, 5.629], [1.411, 2.073, 11.021], [8.379, 4.22, 11.658], [10.016, 3.745, 9.491], [0.819, 9.331, 6.461], [4.199, 8.575, 13.048], [2.749, 7.837, 7.976], [1.814, 3.294, 5.896], [8.157, 7.589, 9.663], [2.306, 1.478, 12.204], [4.275, 6.962, 10.919], [2.76, 1.833, 17.386], [1.232, 5.736, 12.943], [6.019, 4.172, 6.284], [0.948, 5.666, 8.234], [7.846, 0.423, 10.005], [6.41, 0.402, 9.253], [9.992, 1.498, 7.383], [9.94, 8.452, 11.596], [1.41, 1.772, 5.485], [3.756, 3.272, 9.603], [2.364, 9.515, 6.01], [7.235, 5.285, 6.139], [1.026, 6.331, 11.465], [2.219, 3.193, 10.131], [0.597, 7.878, 9.447], [9.227, 3.201, 10.828], [5.233, 5.648, 11.113], [4.112, 3.984, 8.202], [5.928, 7.349, 8.149], [10.37, 1.303, 5.802], [6.438, 5.663, 10.04], [10.561, 2.725, 11.785], [1.483, 3.366, 7.494], [7.763, 9.838, 11.192], [4.482, 9.679, 10.656], [8.718, 3.18, 17.058], [4.424, 4.226, 10.761], [8.346, 4.826, 5.023], [4.277, 4.104, 15.303], [4.016, 5.71, 21.887], [11.015, 0.459, 21.884], [5.783, 9.393, 20.135], [7.515, 8.238, 21.696], [4.122, 3.866, 18.058], [10.308, 5.144, 13.496], [3.891, 9.089, 19.762], [6.694, 4.03, 18.856], [2.769, 5.936, 16.58], [4.892, 1.41, 13.332], [11.016, 4.236, 23.272], [4.226, 10.767, 18.604], [9.264, 2.943, 23.644], [9.275, 1.631, 20.174], [2.265, 1.573, 22.166], [7.256, 8.468, 17.854], [5.765, 8.195, 23.652], [4.016, 4.235, 23.269], [0.611, 4.275, 15.847], [5.767, 1.572, 22.166], [2.196, 2.474, 14.78], [5.51, 6.222, 16.969], [8.232, 5.852, 17.694], [4.014, 2.984, 21.683], [7.609, 9.235, 19.588], [5.688, 1.897, 20.11], [2.269, 5.383, 23.703], [4.015, 0.457, 21.88], [9.265, 6.828, 22.183], [2.265, 2.942, 23.637], [7.363, 0.549, 18.645], [0.499, 3.251, 14.063], [9.266, 10.639, 23.7], [11.016, 5.712, 21.891], [7.639, 5.65, 19.572], [11.014, 9.492, 23.279], [2.581, 3.676, 16.512], [5.898, 6.536, 20.014], [5.766, 2.941, 23.638], [11.008, 2.988, 21.685], [10.039, 4.842, 17.548], [5.766, 5.382, 23.702], [0.575, 8.01, 19.487], [11.006, 8.239, 21.697], [9.263, 8.196, 23.658], [9.688, 9.493, 18.78], [7.514, 2.986, 21.684], [3.958, 8.336, 17.94], [9.265, 1.576, 22.169], [7.53, 2.346, 19.496], [5.768, 6.824, 22.18], [7.517, 4.235, 23.271], [9.346, 4.194, 19.444], [0.759, 9.731, 16.687], [1.91, 9.531, 19.143], [2.818, 10.141, 17.15], [4.016, 9.491, 23.275], [7.518, 5.711, 21.888], [2.267, 10.638, 23.697], [10.924, 2.672, 19.562], [5.764, 10.638, 23.698], [2.263, 8.196, 23.65], [9.267, 5.384, 23.704], [7.456, 7.14, 16.273], [3.89, 2.165, 19.136], [7.516, 9.49, 23.278], [2.37, 7.108, 20.043], [2.266, 6.825, 22.18], [7.516, 0.458, 21.884], [4.013, 8.236, 21.695], [9.114, 7.127, 20.08], [1.257, 4.041, 18.329], [9.375, 2.29, 14.64], [10.861, 6.761, 17.911], [10.706, 1.41, 18.063], [6.232, 10.307, 16.688], [4.251, 7.025, 15.132], [1.926, 6.762, 13.953], [0.857, 7.509, 15.822], [3.389, 10.508, 13.845], [6.189, 4.075, 16.604], [4.114, 3.298, 13.182], [6.888, 1.885, 15.866], [5.533, 5.348, 12.68], [7.047, 5.446, 15.129], [2.765, 8.752, 15.52], [6.102, 8.382, 15.412], [8.083, 5.676, 13.235], [3.949, 6.083, 18.556], [4.256, 10.723, 15.884], [2.208, 1.873, 20.11], [8.908, 0.424, 16.492]]}, "run_times": ["melt and quench of 2 cells with the learned potential PET-MAD, 64 runs (165 atoms): 2,091 to 6,829 s each on 4 vCPUs (AMD EPYC, Intel Xeon).", "r²SCAN relaxation in VASP, 128 runs (165 atoms): 1,042 to 4,880 s each on 16 vCPUs (AMD EPYC, Intel Xeon).", "HSE06 single point in VASP, 4 runs (165 atoms): 1,781 to 2,546 s each on 16 vCPUs (AMD EPYC)."]}